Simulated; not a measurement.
{"film": "amorphous Sc₂O₃", "guest": "Sc", "charge": "+3", "method": "Plane-wave PAW DFT in our DFT code, at Γ, in fixed periodic cells with one added atom of the guest. Many starts were proposed by a learned potential, and r²SCAN found every structure here, with a cutoff of 330 eV, coarse grids and a held total spin. Energies are single points at those structures, with a free spin and the program's search for lower electronic states, in r²SCAN, r²SCAN+rVV10 and PBEsol at 570 eV, and in HSE06 and DD-PBE0 at 510 eV. (The cutoffs are smooth, and the program's warnings quote their upper ends, 10% higher.) Another method may prefer another site, spin or path than r²SCAN's. DD-PBE0 is PBE0 with 1/ε∞ of exact exchange, here 0.23. A full shell with a wide gap was tested for a magnetic state only in r²SCAN. There is no spin–orbit coupling, and no thermal or zero-point term. A cell's highest filled and lowest empty Kohn–Sham levels are given where they lie at the guest, shifted for its images, which can put them outside the gap.", "cells": "The film is modelled by 6 periodic cells, with no surface, which were chosen from 11 for a low energy and a wide gap. First the learned potential PET-MAD-S 1.6 quenched them from the melt at a median rate of about 300 K/ps, with springs to keep hot anions from pairing. r²SCAN, in an earlier build of our DFT code, then aged each by keeping whichever of over 100 local disturbances lowered it, and r²SCAN+rVV10 relaxed it to zero stress. This record uses 2 of them.", "check_against_measurements": "This film and charge haven't been checked. In the method's main check, which it missed, singly charged ions' barriers in SiO₂ and As₂Se₃ were about a quarter too low. Six looser comparisons were from 56% too low to 31% too high, and four disputed or doubtful measurements were missed by factors of 2 to 9.", "known_errors": "Cells' barriers scatter by a median 21% of their mean. A missed chain leaves a barrier too high, and a missed site too low. Searched twice as hard from another seed, 11 barriers under 2.8 eV moved by a mean of 7% (37% at worst). Higher ones are usually too high: 11 moved by a mean of 12% (39% at worst), mostly downwards. The RPA, at r²SCAN's structures, differed from 113 full shells' barriers by a mean of 4%, and VASP's r²SCAN from 14 barriers by 1%. In cells four times as large, 9 barriers at charge +1 moved by a mean of 1.4%, and 3 other saddles weren't found again. Real films have rarer and deeper traps, and other defects, than a few small cells do.", "film_alone": {"atoms_in_a_cell": {"O": 63, "Sc": 42}, "density_g_per_cm3": 3.88, "r²SCAN_permittivity_at_Γ_as_a_median_of_three_cells": {"static": 20.17, "optical": 4.29}, "gap_at_Γ_eV": {"r²SCAN": 4.35, "r²SCAN+rVV10": 4.34, "PBEsol": 3.83, "HSE06": 5.58, "DD-PBE0": 6.14}}, "definitions": "A cell's barrier is the highest top on the lowest chain of hops found that takes the guest from its lowest site to a site at least 10 Å away, and counts from the lowest site. The search, in r²SCAN, pulled the guest from the low sites in many directions, ran elastic bands between some of them, converged the saddles that mattered, and relaxed to both sides of each. The other methods were run only at the first site and r²SCAN's one or two highest tops, so they can miss their own highest. It's that atom's own barrier, with no field and no other defect. The charge is the whole cell's, and the barrier has no correction for its images. The film's strain energy is that of its atoms as they stand, with the guest taken away, over the untouched film. Its lasting change compares the last site with the first, each emptied and relaxed. Two of the film's atoms count as bonded up to 0.33 Å over their covalent radii's sum, unless both are Si, Ge, B or P and they share two or more N, O or C neighbours. A bond is listed as broken or made only if their distance also changes by over 0.5 Å, and a metal's contacts with metals, Si or Ge aren't listed.", "this_charge's_mean_energy_over_the_stablest_at_mid-gap_eV": {"r²SCAN": 0.0, "HSE06": 0.0}, "methods_spread_percent_of_r²SCAN's": 12, "methods_agree_on_the_cells'_order": true, "rates": {"about": "log₁₀ of the rate a second of such a move, from each method's mean barrier, with an assumed prefactor of 10¹³ a second, no field, and the film and the charge unchanged. An error of 0.2 eV is 1.5 powers of ten at 400 °C.", "100 °C": {"r²SCAN": -47.8, "r²SCAN+rVV10": -48.2, "PBEsol": -40.8, "HSE06": -47.2, "DD-PBE0": -47.5, "r²SCAN's_slowest_and_fastest_cells": [-61.9, -33.8]}, "400 °C": {"r²SCAN": -20.7, "r²SCAN+rVV10": -20.9, "PBEsol": -16.8, "HSE06": -20.4, "DD-PBE0": -20.5, "r²SCAN's_slowest_and_fastest_cells": [-28.5, -12.9]}}, "by_cell": {"cell 1": {"search": "7 paths that a learned potential proposed, 663 pulls and 27 bands met 364 sites and 89 converged saddles, in 35,827 force calls, of which the last 9,038 gained little or nothing.", "r²SCAN": {"lowest_site": {"film's_bonds_changed": {"broken": {"Sc–O": 61}, "made": {"Sc–O": 59}}, "neighbours_Å": "O 2.02, O 2.03, O 2.04, O 2.07, O 2.16", "guest's_Bader_charge_e": 2.09, "cell's_moment_μB": 0, "film's_strain_energy_eV": 2.46, "atoms_within_3.6_Å_of_the_guest_xyz": "O 0.22 0.40 1.97; O 0.98 -1.33 -1.18; O -0.90 1.61 -0.88; O -1.48 -1.38 0.42; O 2.00 0.82 -0.09; Sc 2.58 -0.11 -1.91; O -2.46 0.97 1.87; O -1.40 -0.98 -2.75; Sc -1.76 2.63 0.71; Sc 1.73 -0.98 2.66; Sc -2.34 0.83 -2.21; O 1.48 1.44 -2.78; O -3.40 -0.32 -0.91; Sc 2.06 -2.86 -0.37; Sc -2.44 -2.27 -1.28; O -0.02 -2.03 2.96; O 2.92 -1.70 1.20; Sc 2.25 2.78 -0.24"}, "highest_top": {"distance_from_the_lowest_site_Å": 6.0, "film's_bonds_changed_since_then": {"broken": {"Sc–O": 28}, "made": {"Sc–O": 31}}, "neighbours_Å": "O 1.92, O 1.97, O 2.03, O 2.12, O 2.71, O 2.84", "guest's_Bader_charge_e": 2.02, "cell's_moment_μB": 0, "film's_strain_energy_eV": 6.26, "atoms_within_3.6_Å_of_the_guest_xyz": "O -0.19 -1.68 0.92; O 1.94 0.33 0.05; O 0.15 1.94 -0.60; O -1.67 -0.32 -1.26; O -0.47 1.45 2.24; Sc -0.87 -2.55 -0.88; O 0.70 -1.92 -1.97; Sc 1.28 2.16 1.33; Sc -1.72 1.90 -1.38; Sc 2.04 1.50 -1.62; Sc 1.39 -2.89 1.46; O -2.92 -0.65 1.98"}, "hops": [{"top_eV": 1.17, "neighbours_at_the_top_Å": "O 2.04, O 2.04, O 2.05, O 2.05, O 2.16", "next_site_eV": 0.86, "neighbours_there_Å": "O 2.03, O 2.04, O 2.04, O 2.05, O 2.18", "guest_moves_Å": 0.2, "film's_largest_move_Å": 1.9, "lesser_sites_passed": 1}, {"top_eV": 4.7, "neighbours_at_the_top_Å": "O 1.96, O 1.99, O 2.02, O 2.10, O 2.69", "next_site_eV": 1.26, "neighbours_there_Å": "O 2.02, O 2.04, O 2.07, O 2.08, O 2.12", "guest_moves_Å": 3.4, "film's_largest_move_Å": 4.5, "lesser_sites_passed": 1}, {"top_eV": 1.93, "neighbours_at_the_top_Å": "O 1.98, O 2.01, O 2.04, O 2.06, O 2.91, O 2.92", "next_site_eV": 0.86, "neighbours_there_Å": "O 2.01, O 2.03, O 2.05, O 2.06, O 2.29", "guest_moves_Å": 0.1, "film's_largest_move_Å": 2.2}, {"neighbours_at_the_top_Å": "O 1.92, O 1.97, O 2.03, O 2.12, O 2.71, O 2.84", "next_site_eV": 3.32, "neighbours_there_Å": "O 1.94, O 2.05, O 2.12, O 2.14, O 2.15, O 2.31", "guest_moves_Å": 5.2, "film's_largest_move_Å": 1.6, "lesser_sites_passed": 3}, {"top_eV": 3.77, "neighbours_at_the_top_Å": "O 1.88, O 2.00, O 2.04, O 2.05, O 2.80", "next_site_eV": 3.48, "neighbours_there_Å": "O 1.93, O 2.00, O 2.08, O 2.17, O 2.17, O 2.46", "guest_moves_Å": 1.2, "film's_largest_move_Å": 1.0, "lesser_sites_passed": 1}, {"top_eV": 4.98, "neighbours_at_the_top_Å": "O 2.01, O 2.08, O 2.09, O 2.12, O 2.26, O 2.29, Sc 2.57, O 2.95", "next_site_eV": 3.97, "neighbours_there_Å": "O 2.10, O 2.11, O 2.12, O 2.13, O 2.21, O 2.24, O 2.47, Sc 2.62", "guest_moves_Å": 2.2, "film's_largest_move_Å": 1.4, "lesser_sites_passed": 2}], "film's_bonds_changed_at_the_end": {"broken": {"Sc–O": 21}, "made": {"Sc–O": 21}}, "lasting_change_in_the_film_eV": -0.7}}, "cell 2": {"search": "21 paths that a learned potential proposed, 935 pulls and 33 bands met 453 sites and 125 converged saddles, in 43,522 force calls, of which the last 9,579 gained little or nothing. It had gone on from a lower site that was found after it first ended.", "r²SCAN": {"lowest_site": {"film's_bonds_changed": {"broken": {"Sc–O": 31}, "made": {"Sc–O": 31}}, "neighbours_Å": "O 2.03, O 2.07, O 2.14, O 2.17, O 2.18, O 2.81", "guest's_Bader_charge_e": 2.11, "cell's_moment_μB": 0, "film's_strain_energy_eV": 5.2, "atoms_within_3.6_Å_of_the_guest_xyz": "O 1.17 1.42 0.85; O -1.34 1.21 -1.01; O 0.65 -1.24 -1.62; O 0.18 -1.97 0.90; O -0.78 0.21 2.02; O -2.05 -1.67 -0.95; Sc 0.53 -1.32 2.70; O 1.40 1.47 -2.40; Sc -2.50 2.23 0.55; Sc -2.32 -0.05 -2.50; Sc 1.93 -0.38 -2.78; Sc -1.62 -2.99 0.77; Sc -0.67 -2.61 -2.22; Sc 0.03 1.95 2.93"}, "highest_top": {"distance_from_the_lowest_site_Å": 3.9, "film's_bonds_changed_since_then": {"broken": {"Sc–O": 7}, "made": {"Sc–O": 5}}, "neighbours_Å": "O 1.93, O 1.99, O 2.05, O 2.09, O 2.38", "guest's_Bader_charge_e": 2.04, "cell's_moment_μB": 0, "film's_strain_energy_eV": 6.83, "atoms_within_3.6_Å_of_the_guest_xyz": "O -0.76 -1.62 0.72; O 0.31 1.88 0.57; O 1.91 0.12 -0.74; O -0.34 0.30 -2.04; O 1.44 -0.38 1.86; Sc 2.26 1.24 0.87; O -1.28 0.76 2.58; Sc -0.28 -0.99 2.80; Sc -0.76 -1.67 -2.44; O 1.00 -2.51 -1.72; Sc 1.53 1.19 -2.61; O -2.69 -0.78 -1.87; Sc -2.16 0.96 -2.61; Sc -2.59 -2.44 0.27; Sc 2.91 -1.59 -1.39; Sc -0.69 2.72 2.25"}, "hops": [{"top_eV": 3.47, "neighbours_at_the_top_Å": "O 1.93, O 1.99, O 2.05, O 2.09, O 2.38", "next_site_eV": 2.61, "neighbours_there_Å": "O 1.93, O 2.00, O 2.04, O 2.10, O 2.17", "guest_moves_Å": 4.1, "film's_largest_move_Å": 1.9, "lesser_sites_passed": 4}, {"top_eV": 3.29, "neighbours_at_the_top_Å": "O 1.92, O 2.02, O 2.03, O 2.13, O 2.50, O 2.77", "next_site_eV": 2.35, "neighbours_there_Å": "O 1.99, O 2.10, O 2.11, O 2.16, O 2.19, O 2.20, O 2.65", "guest_moves_Å": 2.7, "film's_largest_move_Å": 1.8, "lesser_sites_passed": 4}, {"top_eV": 3.32, "neighbours_at_the_top_Å": "O 1.95, O 2.00, O 2.03, O 2.15, O 2.47, O 2.56, O 2.57", "next_site_eV": 1.1, "neighbours_there_Å": "O 1.99, O 1.99, O 2.05, O 2.11, O 2.16, O 2.23", "guest_moves_Å": 2.6, "film's_largest_move_Å": 2.3, "lesser_sites_passed": 2}, {"top_eV": 3.39, "neighbours_at_the_top_Å": "O 1.93, O 1.96, O 1.96, O 2.25, O 2.27", "next_site_eV": 1.92, "neighbours_there_Å": "O 1.97, O 2.01, O 2.03, O 2.06, O 2.27, O 2.86", "guest_moves_Å": 2.6, "film's_largest_move_Å": 2.0, "lesser_sites_passed": 1}, {"top_eV": 2.29, "top_is": "the highest point of a pull or a band, as no saddle converged", "neighbours_at_the_top_Å": "O 1.94, O 1.99, O 2.00, O 2.08, O 2.63, O 2.65", "next_site_eV": 0.77, "neighbours_there_Å": "O 2.05, O 2.08, O 2.14, O 2.14, O 2.22, O 2.26", "guest_moves_Å": 2.0, "film's_largest_move_Å": 1.9, "lesser_sites_passed": 3}, {"top_eV": 2.39, "neighbours_at_the_top_Å": "O 1.94, O 1.97, O 2.01, O 2.41, O 2.50", "next_site_eV": 1.58, "neighbours_there_Å": "O 1.97, O 1.98, O 2.01, O 2.08, O 2.12", "guest_moves_Å": 3.1, "film's_largest_move_Å": 2.8, "lesser_sites_passed": 4}], "film's_bonds_changed_at_the_end": {"broken": {"Sc–O": 10}, "made": {"Sc–O": 12}}, "lasting_change_in_the_film_eV": 1.38}}}, "doubts": ["Some of these results are doubtful; see the notes after them."], "notes_on_the_results": {"doubts": ["In cell 2 the guest leaves the film damaged, so a lower way probably exists, which may be a collective one."]}, "run_times": ["further relaxations at one charge, in r²SCAN at the searches' cutoff, in our DFT code, 2 runs (106 atoms): 47 to 56 s each on one H100.", "a stretch of the search for hops, in r²SCAN at the searches' cutoff, in our DFT code, 8 runs (106 atoms): 311 to 1,698 s each on one H100.", "searches for saddles and their ends with a learned potential, and not DFT, 6 runs (106 atoms): 609 to 726 s each on one shared H100.", "saddles from proposed paths, in r²SCAN at the searches' cutoff, in our DFT code, 3 runs (106 atoms): 137 to 225 s each on one H100.", "bands that could complete a lower chain, in r²SCAN at the searches' cutoff, in our DFT code (106 atoms): 31 s on one H100.", "single points in r²SCAN, with the search for lower states, in our DFT code, 9 runs (105 to 106 atoms): 139 to 634 s each on 8 vCPUs (AMD EPYC 9755).", "single points in r²SCAN, then r²SCAN+rVV10, then PBEsol, with the search for lower states, in our DFT code, 5 runs (106 atoms): 128 to 212 s each on 8 vCPUs (AMD EPYC 9755).", "single points in HSE06, then DD-PBE0, with the search for lower states, in our DFT code, 5 runs (106 atoms): 14 to 30 s each on one H100.", "relaxations of the film with the guest taken out, in r²SCAN at the searches' cutoff, in our DFT code, 3 runs (105 atoms): 232 to 536 s each on 4 vCPUs (AMD EPYC 9755)."]}